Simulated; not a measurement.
{"formula": "AuInS2", "space_group": "Ibam", "property": "electronic permittivity and Born charges", "method": {"name": "HSE06 perturbation theory, with the ions held, on the structure from r²SCAN+rVV10", "program": "dft", "known_error": "In our tests of HSE06 on 19 crystals without moments, the electronic permittivity was typically 2% from the measured one, and at worst 35% too low."}, "notes": ["The indices and the reflectance, at normal incidence, hold well below the gap and above the vibrations, and the polarisability is by Clausius and Mossotti's relation. A single permittivity is a mean over directions, and the single index and the reflectance follow from the mean electronic permittivity. The principal indices are listed lowest first, and the birefringence is their spread.", "Tensors have x along a and y in the plane of a and b, and a Born tensor is that of the atom at its site's listed position, with a row for each direction of the field.", "The structure's stability wasn't tested in HSE06.", "The values leave out spin–orbit coupling.", "The remaining notes are on the crystal's structure and ground state.", "The gap in r²SCAN+rVV10 is typically 20 to 30% too narrow, by our tests."], "structure": {"cell": {"a": 6.471, "b": 8.847, "c": 6.653}, "sites": [["Au", "4c", 0, 0, 0], ["In", "4b", 0.5, 0, 0.25], ["S", "8j", 0.2056, 0.351, 0]], "relaxed_in": "r²SCAN+rVV10", "starting_structure": "a calculated one from the Alexandria database"}, "values": {"electronic_permittivity": 6.06, "refractive_index": 2.46, "principal_refractive_indices": [2.265, 2.516, 2.591], "birefringence": 0.326, "reflectance_below_the_gap": 0.178, "electronic_polarisability_Å3_per_formula_unit": 14.3, "electronic_permittivity_tensor": [[6.71, 0, 0], [0, 5.13, 0], [0, 0, 6.33]], "born_charges_e": [{"site": "Au", "mean": 0.35, "tensor": [[0.53, -0.23, 0], [-0.26, 0.39, 0], [0, 0, 0.14]]}, {"site": "In", "mean": 2.82, "tensor": [[2.95, 0, 0], [0, 1.89, 0], [0, 0, 3.6]]}, {"site": "S", "mean": -1.58, "tensor": [[-1.74, 0.54, 0], [0.23, -1.14, 0], [0, 0, -1.87]]}]}, "ground_state": {"method": "r²SCAN+rVV10", "program": "dft", "energy_above_hull_meV_per_atom": 29, "magnetic_order": "none"}, "notes_on_the_results": {"notes": ["Light that passes straight through the layers has indices of 2.516 and 2.591, which differ by 0.075.", "The remaining notes are on the crystal's structure and ground state.", "The crystal lies 29 meV per atom above another structure of this formula, one from OQMD in space group R-3m."]}, "run_times": {"this_property": ["HSE06 single point (8 atoms, 3×3×3 k-mesh): 12 s on 16 vCPUs (Intel Xeon).", "HSE06 DFPT permittivity and Born charges with their ground state (8 atoms, 3×3×3 k-mesh, further k-points of its own for the field's response): 70 s on 16 vCPUs (Intel Xeon).", "Together these used 22 vCPU-minutes."]}}